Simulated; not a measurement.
{"formula": "LaIr2AlB", "space_group": "Cmcm", "property": "electric field gradients and quadrupole couplings", "method": {"name": "r²SCAN", "program": "dft", "known_error": "These runs use's own PAW data, which differ from the ground state's."}, "notes": ["The gradients are for atoms at rest. Vzz is the tensor's principal value of largest size. A coupling is the size of eQVzz/h, for the isotope's tabulated quadrupole moment Q (Stone, IAEA, INDC(NDS)-0833, 2021).", "Spin–orbit coupling is left out, which can move the gradients at and beside Ir. In our tests it moved some heavy elements' by next to nothing, and Bi's in Bi₂Se₃ by over half."], "caution": "Some of these results are doubtful; see the notes after them.", "structure": {"cell": {"a": 4.179, "b": 11.352, "c": 7.292}, "sites": [["La", "4c", 0, 0.4406, 0.25], ["Ir", "8f", 0, 0.1659, 0.0592], ["Al", "4c", 0, 0.7229, 0.25], ["B", "4a", 0, 0, 0]], "relaxed_in": "r²SCAN", "starting_structure": "a calculated one from the Alexandria database"}, "values": {"sites": {"La": {"Vzz_1e21_V_per_m2": -6.06, "asymmetry": 0.36, "isotope": "139La", "quadrupole_coupling_size_MHz": 30.2, "highest_NQR_line_MHz": 6.38}, "Ir": {"Vzz_1e21_V_per_m2": -14.9, "asymmetry": 0.08, "Vzz_axis": "at 90° to its shortest bond (to B)", "isotope": "191Ir", "quadrupole_coupling_size_MHz": 293, "highest_NQR_line_MHz": 147}, "Al": {"Vzz_1e21_V_per_m2": 2.28, "asymmetry": 0.19, "isotope": "27Al", "quadrupole_coupling_size_MHz": 8.09, "highest_NQR_line_MHz": 2.41}, "B": {"Vzz_1e21_V_per_m2": -2.12, "asymmetry": 0.06, "isotope": "11B", "quadrupole_coupling_size_MHz": 2.08, "highest_NQR_line_MHz": 1.04}}}, "ground_state": {"method": "r²SCAN", "program": "dft", "energy_above_hull_meV_per_atom": 80, "magnetic_order": "none"}, "notes_on_the_results": {"notes": ["Among the atoms of Ir, Vzz lies along 2 different directions.", "By Löwdin's projections in the DFT code, Ir's d orbitals hold 7.97 electrons, and dxy + dx²−y² − (dxz + dyz)/2 − dz² is −0.09, with z along the axis of Vzz. These counts move charge from anions to cations, so they compare only between sites with like neighbours, and to about 0.03 electron. A positive imbalance makes Vzz more positive, but uneven p orbitals, which aren't counted, often outweigh it.", "The gradient at Ir is less sure than the known error says.", "At La, Al and B, a coarser mesh of k-points may change the gradient by up to a quarter, or by 0.04 × 10²¹ V/m² where it is small."]}, "run_times": {"this_property": ["r²SCAN single point with electric field gradients (10 atoms, 2,240 k-points): 2.6 min on 4 vCPUs (Intel Xeon).", "r²SCAN single point with electric field gradients on a coarser k-mesh as a check (10 atoms, 1,080 k-points): 61 s on 4 vCPUs (Intel Xeon).", "r²SCAN single point (10 atoms, 540 k-points): 28 s on 4 vCPUs (AMD EPYC).", "Together these used 16 vCPU-minutes."]}}